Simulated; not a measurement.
{"formula": "NiCu2Zn", "space_group": "C2/m", "property": "optical response and colour of a metal", "method": {"name": "r²SCAN", "program": "dft", "known_error": "In our tests on 21 metals, its reflectance near 633 nm missed the measured one by 4 percentage points in the median, but by 19 to 28 in copper, TiN and AuAl₂, and in an earlier test by 38 in VN."}, "notes": ["The spectrum is that of independent particles, without local fields or spin–orbit coupling. The free electrons' damping isn't calculated, but taken as 0.1 eV. The transitions between bands are smeared by 0.1 eV, and their lifetimes, which would smooth peaks and dips, are left out.", "A reflectance is a flat surface's at normal incidence, and the colour is that of its mirror reflection in daylight. They and ε are means over polarisations. The film is free-standing and has that mean ε, and the sunlight is AM1.5G. The sphere is far smaller than the wavelength, and a value for a range is a mean over photon energy.", "r²SCAN puts the filled d bands of Cu too high, so any transitions from them begin too low, in a true metal by some tenths of an eV.", "The lowest plasmon is taken as the first energy at which ε₁ rises through zero with an ε₂ under 2, or under 5 if that zero is sharp. The strongest peak of energy loss can lie far higher. Over 8 eV ε₁ often grazes zero, so the plasmon can be many eV wide, and another zero could have counted. Its energy hasn't been tested against measurement."], "caution": "The crystal's structure or ground state is in some doubt; see the notes after the results.", "structure": {"cell": {"a": 8.466, "b": 2.586, "c": 4.307, "beta": 101.49}, "sites": [["Ni", "2a", 0, 0, 0], ["Cu", "4i", 0.2526, 0, 0.7554], ["Zn", "2d", 0, 0.5, 0.5]], "relaxed_in": "r²SCAN", "starting_structure": "a calculated one from the Alexandria database"}, "values": {"unscreened_plasma_energy_of_free_electrons_eV": 6.83, "least_unscreened_plasma_energy_over_polarisations_eV": 5.95, "polarisation_of_plasmon_and_onset": "in the direction in which the crystal conducts best", "lowest_plasmon_eV": 10.91, "interband_onset_eV": null, "reflectance_percent": {"450 nm": 56, "550 nm": 61, "633 nm": 63, "650 nm": 64}, "permittivity_at_633_nm": {"ε1": -9.2, "ε2": 16}, "interband_ε2": {"0.5 eV": 48, "0.75 eV": 27, "1 eV": 25, "1.25 eV": 22, "1.5 eV": 18, "2 eV": 15, "3 eV": 9.6, "5 eV": 7.9}, "plasmonic_quality_−ε1/ε2_at_633_nm": 0.58, "colour_CIELAB": {"L*": 82, "a*": 0, "b*": 4, "C*": 4}, "sunlight_absorbed_by_an_opaque_piece_percent": 31, "daylight_through_a_10_nm_film_percent": 28, "width_of_hyperbolic_range_eV": 0.0, "absorption_of_a_small_sphere_in_water_um2_per_um3": {"400 to 700 nm": 20, "700 to 1350 nm": 4.3}, "mean_interband_ε2_from_800_to_2500_nm": 26}, "ground_state": {"method": "r²SCAN", "program": "dft", "energy_above_hull_meV_per_atom": 45, "magnetic_order": "none"}, "notes_on_the_results": {"notes": ["The free electrons' plasma energy is 6.83 eV (7.5 along c, 6.9 perpendicular to the bc plane and 6.0 along b). The plasmon is given for light polarised in the direction in which the crystal conducts best. With the transitions between bands, the lowest plasmon lies at 10.91 eV, where that polarisation's ε₁ rises through zero and ε₂, with the free electrons' part, is 1.7.", "For light polarised in the direction in which the crystal conducts best, the ε₂ of the transitions between bands is already over 1 at 0.3 eV, the lowest energy that is looked at, so no onset is given. A clear window, in which it stays under 1 just above the plasmon, is looked for only where the plasmon lies under 5 eV.", "At 633 nm, depending on the polarisation, the reflectance runs from 57 to 66%, a contrast of 9 points.", "The absorption of a small sphere of it in water has no strong, clear peak between 0.5 and 5 eV, but rises to 66 μm² per μm³ by 5 eV. The sphere's plasmon needs ε₁ near −3.5 and a small ε₂.", "From 4.63 eV to 4.87 eV, ε₁ is negative for one polarisation and positive for another. But to count as hyperbolic it has to be larger in size than ε₂ in both, and no such range is 0.05 eV wide. Within that stretch it comes nearest at 4.80 eV, where ε is −2.0 + 7.4i along c and 0.29 + 8.1i along b.", "The remaining notes are on the crystal's structure and ground state.", "Another structure of this formula, a measured one (COD 2310325) in space group P4/mmm, lies 39 meV per atom below the crystal."]}, "run_times": {"this_property": ["r²SCAN single point with independent-particle optics (4 atoms, 1,250 k-points, 57 bands, k·p interpolation between the k-points): 90 s on 4 vCPUs (Intel Xeon)."]}}